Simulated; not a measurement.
{"series": "Si2Cl6* → SiCl2SiCl3* + Cl* on δ-Ni₂Si(100)", "what_changes": "the layer that covers the face", "about": "These values are gathered from the members' own records, and the series may have further members that aren't given here. A pair of members is compared in the methods that have both. The methods disagree on it if two put it in opposite orders, each by more than any stated margin, and it's otherwise too close to tell if one is within that margin. Signs are counted likewise. A percentage is null where the mean size is within the margin. Agreement between methods doesn't show that they're right.", "quantities": [{"quantity": "the top above the free molecule, in eV", "methods_and_checks": ["Plane-wave PAW DFT. rev-vdW-DF2 made the structures and vibrations, from starts that learned potentials proposed, and r²SCAN+rVV10, optB88-vdW and RPBE are single points on those structures. optB88-vdW is close kin to rev-vdW-DF2, so their agreement shows little. RPBE has no dispersion, so it binds large fragments too weakly, to the slab and to each other. A star marks what is adsorbed. Energies are electronic, with no zero-point energy unless they say so. PET-MAD ran with D3 dispersion. A covered cell keeps its whole layer, and no barrier to getting through that is counted. Against 15 barriers of small molecules on Ru, Rh, Ir and NiAl, derived from measurements (three are those of functionals that match molecular beams, one of them RPBE), the mean absolute error was 0.41 eV (46% of the mean size) in rev-vdW-DF2, 0.50 (55%) in r²SCAN+rVV10, 0.35 (39%) in optB88-vdW and 0.16 (18%) in RPBE. On average rev-vdW-DF2 put the 7 from the gas 0.56 eV (77%) too low, the 5 splittings on the surface 0.29 eV (31%) too low and the 3 recombinations 0.28 eV (22%) too high. In rev-vdW-DF2, 29 differences between them of over 0.2 eV (0.87 on average) were 58% off, and 86% had the right sign. So rev-vdW-DF2 missed our pass mark (0.2 eV and 25%, with differences under 50% off and 85% right in sign). RPBE met it. Trends between faces are barely tested. No measured case had a halogen, a precursor or a large ligand, or was on Mo or a silicide. That check is of clean faces. Among spectators only two values were checked, water's binding among O on Ru and CO's barrier to burning among O on Rh (with 0.44 of a layer, against the measured 0.5), and the mean absolute error was 0.18 eV (20% of the mean size) in rev-vdW-DF2, 0.33 (37%) in r²SCAN+rVV10, 0.18 (21%) in optB88-vdW and 0.27 (30%) in RPBE. These are too few for a pass."], "members": [{"member": "none", "note": "The saddle's mode hardly changes the reacting Cl–Si distance, so it's mainly another motion, such as a turn, a slide or an approach to the slab.", "rev-vdW-DF2": -0.83, "r²SCAN+rVV10": -1.02, "optB88-vdW": -0.88, "RPBE": 0.71}, {"member": "CH2CHCH2*, 2 in the cell, or 1.9 a nm²", "note": "The saddle's mode hardly changes the reacting Si–Cl distance, so it's mainly another motion, such as a turn, a slide or an approach to the slab. Its own record lists doubts.", "rev-vdW-DF2": -0.78, "r²SCAN+rVV10": -0.95, "optB88-vdW": -0.88, "RPBE": 1.36}, {"member": "PF3*, 2 in the cell, or 1.9 a nm²", "note": "Its own record lists doubts.", "rev-vdW-DF2": -0.8, "r²SCAN+rVV10": -1.08, "optB88-vdW": -0.92, "RPBE": 1.42}, {"member": "CO*, 4 in the cell, or 3.8 a nm²", "note": "The reactants are still whole on both sides of this saddle, so it only changes how they're bound. Its own record lists doubts. ", "rev-vdW-DF2": -0.22, "r²SCAN+rVV10": -0.28, "optB88-vdW": -0.44, "RPBE": 1.64}, {"member": "Cl*, 4 in the cell, or 3.8 a nm²", "note": "Its own record lists doubts. ", "rev-vdW-DF2": -0.67, "r²SCAN+rVV10": -0.94, "optB88-vdW": -0.81, "RPBE": 1.34}, {"member": "Si*, 14 in the cell, or 13.4 a nm²", "note": "The saddle's mode hardly changes the reacting Si–Cl distance, so it's mainly another motion, such as a turn, a slide or an approach to the slab. Its own record lists doubts.", "rev-vdW-DF2": -0.17, "r²SCAN+rVV10": -0.09, "optB88-vdW": -0.29, "RPBE": 1.28}, {"member": "Ni*, 24 in the cell, or 22.9 a nm²", "note": "The saddle's mode hardly changes the reacting Si–Cl distance, so it's mainly another motion, such as a turn, a slide or an approach to the slab. Its own record lists doubts.", "rev-vdW-DF2": -1.18, "r²SCAN+rVV10": -1.48, "optB88-vdW": -1.26, "RPBE": 0.62}], "agreement": {"margin": 0.05, "all methods but RPBE": {"on_each_member's_sign": {"agree": 7, "disagree": 0}, "on_each_pair's_order": {"agree": 16, "disagree": 0, "too_close_to_tell": 5}}, "all methods": {"on_each_member's_sign": {"agree": 0, "disagree": 7}, "on_each_pair's_order": {"agree": 12, "disagree": 7, "too_close_to_tell": 2}}, "r²SCAN+rVV10 against rev-vdW-DF2": {"on_each_member's_sign": {"agree": 7, "disagree": 0}, "on_each_pair's_order": {"agree": 16, "disagree": 0, "too_close_to_tell": 5}, "mean_difference": -0.17, "mean_absolute_difference_as_percent_of_the_mean_size": 29.0, "mean_absolute_difference_in_changes_between_members_as_percent_of_their_mean_size": 38.4}, "optB88-vdW against rev-vdW-DF2": {"on_each_member's_sign": {"agree": 7, "disagree": 0}, "on_each_pair's_order": {"agree": 17, "disagree": 0, "too_close_to_tell": 4}, "mean_difference": -0.119, "mean_absolute_difference_as_percent_of_the_mean_size": 17.8, "mean_absolute_difference_in_changes_between_members_as_percent_of_their_mean_size": 14.8}, "RPBE against rev-vdW-DF2": {"on_each_member's_sign": {"agree": 0, "disagree": 7}, "on_each_pair's_order": {"agree": 12, "disagree": 4, "too_close_to_tell": 5}, "mean_difference": 1.86, "mean_absolute_difference_as_percent_of_the_mean_size": 280.0, "mean_absolute_difference_in_changes_between_members_as_percent_of_their_mean_size": 84.9}}}]}